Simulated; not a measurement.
{"formula": "GaTiSe3", "space_group": "P2_1/m", "property": "plasma frequency and Fermi velocity", "method": {"name": "r²SCAN+rVV10", "program": "The DFT code and BoltzTraP2 26.3.1", "known_error": "In our tests on 28 metals, its plasma frequencies missed the measured ones by 13% in the median and were mostly too high, most of all in the magnets Fe and FeSn, at 1.7 and 2.6 times the measured."}, "notes": ["BoltzTraP2 interpolated the bands from 2410 irreducible k-points. The sums over the Fermi surface are at 300 K, without spin–orbit coupling. The plasma frequency is Drude's, unscreened. All electrons are taken to have one mean free path λ, which isn't calculated. Correlations that make electrons heavier are left out.", "These are the figures of the magnetic order that is given, and can change much with that order.", "The remaining notes are on the crystal's structure and ground state.", "r²SCAN+rVV10 can give a metal moments that are too large, or that the real one lacks, and can choose the wrong order."], "caution": "Some of these results are doubtful; see the notes after them.", "structure": {"cell": {"a": 6.341, "b": 3.713, "c": 10.031, "beta": 95.63}, "sites": [["Ga", "2e", -0.0002, 0.25, 0.2321], ["Ti", "2e", 0.5322, 0.25, 0.6402], ["Se", "2e", 0.2314, 0.25, 0.4553], ["Se", "2e", 0.6278, 0.25, 0.2168], ["Se", "2e", 0.8274, 0.25, 0.859]], "relaxed_in": "r²SCAN+rVV10", "starting_structure": "a calculated one from the Alexandria database"}, "values": {"plasma_frequency_eV": 0.92, "rms_fermi_velocity_1e5_m_per_s": 2.1, "resistivity_times_mean_free_path_1e-16_ohm_m2": 135, "lowest_plasma_frequency_eV": 0.06, "highest_plasma_frequency_eV": 1.4, "resistivity_times_mean_free_path_along_best_axis_1e-16_ohm_m2": 65.9, "resistivity_times_mean_free_path_along_worst_axis_1e-16_ohm_m2": null}, "ground_state": {"method": "r²SCAN+rVV10", "program": "dft", "energy_above_hull_meV_per_atom": 83, "magnetic_order": "antiferromagnetic"}, "notes_on_the_results": {"notes": ["The plasma frequency is 1.40 eV along b, 0.74 along a and 0.06 normal to the ab plane, with a root mean square of 0.92. On their own k-mesh, these sums have 0.17 states per eV and atom at the Fermi level.", "The resistivity times λ is 65.9 × 10⁻¹⁶ Ω m² along b, 144 along a and 22000 normal to the ab plane, with a harmonic mean of 135. A product of over 999 isn't given as a value, since it is only rough, and the k-mesh's noise can make it far too low.", "A plasma frequency under 0.2 eV may be mostly the k-mesh's noise.", "In this method it has few carriers, whose number rests on a slight overlap of the bands, so these figures are only rough.", "The remaining notes are on the crystal's structure and ground state.", "The ground state's bands, in r²SCAN+rVV10, touch or overlap only slightly, and that functional can close a real gap."]}, "run_times": {"this_property": ["r²SCAN+rVV10 single point with band energies, 13 runs (20 atoms, 196 k-points, spin-polarised): from 47 s (bands at 50 k-points) to 5.4 min (bands at 320 k-points) on 16 vCPUs, summing to 33 min.", "BoltzTraP2, band interpolation and Boltzmann transport, 5 runs (20 atoms, 10 bands): from 3 s (50 irreducible k-points) to 31 s (2,410 irreducible k-points) on 4 vCPUs (AMD EPYC), summing to 46 s.", "Together these used 8.9 vCPU-hours."]}}